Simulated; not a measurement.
{"formula": "InVSbO6", "space_group": "C2/c", "property": "Bader charges", "method": {"name": "r²SCAN+U (U = 1 eV on V), with Bader's analysis of the density", "program": "our DFT code", "known_error": "In our tests on over 100 crystals, our DFT code's and VASP's mean charges of an element differed by 0.01 e in the median, and by about 0.3 e at most, in perchlorates, where our DFT code's match a calculation with all the electrons."}, "notes": ["A Bader charge is not an oxidation state: in a salt it's usually smaller, and in an alloy it also counts how the atoms share the space.", "Our own script averages the atoms' charges, and gives any maximum of the density on a bond between two like atoms of a non-metal or metalloid to those atoms.", "The values leave out spin–orbit coupling.", "The remaining notes are on the crystal's structure and ground state.", "r²SCAN+U can choose the wrong magnetic order, or give one to a crystal that really has none.", "A U can give moments to a compound with one d electron that really has none, as it does the metal SrVO₃, and VO₂, whose ions really pair.", "With a U, an order of the d orbitals can distort a crystal far more than it really does."], "caution": "The crystal's structure or ground state is in some doubt; see the notes after the results.", "structure": {"cell": {"a": 5.045, "b": 8.99, "c": 9.161, "beta": 90.78}, "sites": [["In", "4a", 0, 0, 0], ["V", "4e", 0, 0.3369, 0.25], ["Sb", "4e", 0, 0.6628, 0.25], ["O", "8f", 0.144, 0.4945, 0.1349], ["O", "8f", 0.1727, 0.1744, 0.1332], ["O", "8f", 0.1871, 0.1798, 0.6366]], "relaxed_in": "r²SCAN+U (U = 1 eV on V)", "starting_structure": "a calculated one from the Alexandria database"}, "values": {"mean_charges_e": {"In": 2.07, "V": 2.24, "Sb": 3.07, "O": -1.23}, "mean_basin_volumes_Å3": {"In": 11.9, "V": 6.8, "Sb": 8.9, "O": 12.7}}, "ground_state": {"method": "r²SCAN+U", "program": "our DFT code", "energy_above_hull_meV_per_atom": 52, "magnetic_order": "ferromagnetic", "kind_of_order_is_decided_in_this_method": false}, "notes_on_the_results": {"notes": ["The remaining notes are on the crystal's structure and ground state.", "The crystal's relaxation began in space group P-31c with 18 atoms in the primitive cell, and didn't keep that symmetry.", "The magnetic order is undecided, since the lowest states are too close to rank with confidence.", "The gap depends on the order: in r²SCAN+U and on the same k-points, another state, with opposed spins and no net moment, has a gap that is 0.10 eV wider."]}, "run_times": {"this_property": ["Our DFT code, r²SCAN+U single point with Bader charges (18 atoms, 240 k-points, spin-polarised): 50 s on 16 vCPUs (AMD EPYC)."]}}